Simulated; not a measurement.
{"formula": "TiTaFe4", "space_group": "F-43m", "property": "relaxed structure and formation energy", "method": {"name": "r²SCAN", "program": "dft", "known_error": "On magnetic metals in our tests, it missed measured formation enthalpies by 0.08 eV per atom and volumes by 2% on average. Its competing phases and elements may have used any of our builds. Put on one zero, their energies agreed within 0.13 meV per atom in nine of ten, but about one magnetic run in fifty ended in another state."}, "notes": ["A learned potential took the relaxation's first steps, and DFT finished it. No distortion of lower symmetry was looked for, except any that an order of spins or orbitals brings, so the crystal may be unstable against one.", "The values with spin–orbit coupling rest on a further run, with no atom moved and the spins started along c. All the others leave it out.", "The hull is built from a list of measured and predicted phases of these elements, in the same method. Most of those were relaxed by a learned potential and then loosely by DFT, which in a few left the potential's cell as it was.", "In our tests the cohesive energies of 22 transition metals missed by 0.4 eV per atom on average, and a compound carries its elements' errors in proportion.", "The states at the Fermi level are averaged over about 0.1 eV.", "The formation energy is relative to ω-Ti (lower in r²SCAN than its usual form), bcc Ta and ferromagnetic bcc Fe.", "r²SCAN puts the magnetic metals Cr, Fe and Co too low in energy beside many of their compounds, so one that has been made can seem unstable, most of all where that element is among its competing phases. In our tests, the formation energies of CoSb, Co₂P, Zr₂Co, HfCo₂, FeGe, FeSi and Cr₃Si lay about 0.1 to 0.2 eV per atom above measured ones, but those of Pt's alloys with Cr or Fe (CrPt₃, FePt, FePt₃ and Fe₃Pt) lay about as far below.", "r²SCAN can give a metal moments that are too large, or that the real one lacks, and can choose the wrong order."], "caution": "Some of these results are doubtful; see the notes after them.", "structure": {"cell": {"a": 6.829}, "sites": [["Ti", "4a", 0, 0, 0], ["Ta", "4c", 0.25, 0.25, 0.25], ["Fe", "16e", 0.6251, 0.6251, 0.6251]], "relaxed_in": "r²SCAN", "before_relaxation": {"source": "a calculated one from the Alexandria database", "space_group": "F-43m", "cell": {"a": 6.784}, "sites": [["Ti", "4a", 0, 0, 0], ["Ta", "4c", 0.25, 0.25, 0.25], ["Fe", "16e", 0.6251, 0.6251, 0.6251]]}}, "values": {"formation_energy_eV_per_atom": -0.144, "energy_above_hull_meV_per_atom": 7, "cohesive_energy_eV_per_atom": 5.36, "band_gap_eV": 0.0, "states_at_fermi_level_per_eV_per_atom": 0.66, "unenhanced_sommerfeld_coefficient_mJ_per_K2_per_mol_of_atoms": 1.55, "density_g_per_cm3": 9.43, "volume_Å3_per_atom": 13.27, "magnetic_order": "ferrimagnetic", "kind_of_order_is_decided_in_this_method": true, "net_moment_μB_per_formula_unit": 7.21, "formation_energy_with_spin_orbit_eV_per_atom": -0.146, "band_gap_with_spin_orbit_eV": 0.0, "states_at_fermi_level_with_spin_orbit_per_eV_per_atom": 0.69, "dimensions_of_bonding": 3, "is_polar": false, "nearest_neighbours_Å": {"Fe–Fe": 2.41, "Ta–Fe": 2.83, "Ti–Fe": 2.83}, "neighbours": {"Ti": "12 Fe at 2.83 Å and 4 Ta at 2.96 Å", "Ta": "12 Fe at 2.83 Å and 4 Ti at 2.96 Å", "Fe": "6 Fe (3 at 2.41 and 3 at 2.42 Å), 3 Ti at 2.83 Å and 3 Ta at 2.83 Å [icosahedron]"}, "lowest_mixture_of_other_formulas": [{"formula": "TaFe2", "space_group": "P6_3/mmc", "share_of_atoms": 0.5, "formation_energy_eV_per_atom": -0.083, "structure_is_from": "the Materials Project"}, {"formula": "TiFe2", "space_group": "Fd-3m", "share_of_atoms": 0.5, "formation_energy_eV_per_atom": -0.218, "structure_is_by_analogy": true}], "energy_above_that_mixture_meV_per_atom": 7}, "notes_on_the_results": {"notes": ["The TiFe₂ in the mixture lies 7 meV per atom below a measured form, which is in space group P6_3/mmc (COD 1539904).", "Learned potentials relaxed some other structures of this formula and put them higher, and DFT didn't calculate them, so one may still be lower. The nearest is in space group P-3m1, and is estimated to lie about 10 meV per atom higher.", "The relaxed crystal is itself among the listed phases, one from Alexandria."]}, "run_times": {"relaxation_and_ground_state": ["The learned potential PET-OMat, first guess at the structure, which DFT may not use (6 atoms): 13 s on 4 vCPUs (AMD EPYC).", "r²SCAN single point, 2 runs (6 atoms, spin-polarised): 12 s (5×5×5 k-mesh) and 18 s (8×8×8 k-mesh, light settings) on 4 vCPUs (AMD EPYC).", "r²SCAN relaxation (6 atoms, 8×8×8 k-mesh, spin-polarised, 5 steps): 16 s on 4 vCPUs (AMD EPYC).", "r²SCAN relaxation (6 atoms, 8×8×8 k-mesh, spin-polarised, 5 steps): 15 s on 16 vCPUs (AMD EPYC).", "r²SCAN single point, 17 runs: from 5 s (6 atoms, 8×8×8 k-mesh, light settings) to 49 s (6 atoms, 1,152 k-points, spin-polarised) on 4 vCPUs (AMD EPYC), summing to 5.3 min.", "r²SCAN single point, 2 runs (12 atoms, 256 k-points, spin-polarised, light settings): 14 to 47 s each on 16 vCPUs (AMD EPYC).", "r²SCAN single point with band energies (6 atoms, 10×10×10 k-mesh, bands at 108 k-points, spin-polarised): 25 s on 4 vCPUs (AMD EPYC).", "r²SCAN single point with density of states (6 atoms, 6×6×6 k-mesh, 12×12×12 k-mesh for the density of states, spin-polarised): 14 s on 4 vCPUs (AMD EPYC).", "r²SCAN+SOC single point with density of states (6 atoms, 6×6×6 k-mesh, 12×12×12 k-mesh for the density of states): 27 s on 16 vCPUs (AMD EPYC).", "Together these used 55 vCPU-minutes."]}}